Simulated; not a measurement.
{"formula": "Ca2CuTaO6", "space_group": "P2_1/m", "property": "Bader charges", "method": {"name": "r²SCAN, with Bader's analysis of the density", "program": "our DFT code", "known_error": "In our tests on over 100 crystals, our DFT code's and VASP's mean charges of an element differed by 0.01 e in the median, and by about 0.3 e at most, in perchlorates, where our DFT code's match a calculation with all the electrons."}, "notes": ["Sites are numbered by element in the order of the structure's list, and are given only where an element's atoms differ by 0.05 e or more.", "A Bader charge is not an oxidation state: in a salt it's usually smaller, and in an alloy it also counts how the atoms share the space.", "Our own script averages the atoms' charges, and gives any maximum of the density on a bond between two like atoms of a non-metal or metalloid to those atoms.", "Electrons between the atoms, as in an electride, count as an atom's unless the density has a maximum there.", "The values leave out spin–orbit coupling."], "caution": "The crystal's structure or ground state is in some doubt; see the notes after the results.", "values": {"mean_charges_e": {"Ca": 1.61, "Cu": 1.32, "Ta": 2.98, "O": -1.25}, "charges_of_unlike_sites_e": {"O1": -1.07, "O2": -1.33, "O3": -1.33, "O4": -1.22}, "mean_basin_volumes_Å3": {"Ca": 11.5, "Cu": 8.9, "Ta": 8.8, "O": 13.0}}, "structure": {"cell": {"a": 5.526, "b": 7.495, "c": 5.807, "beta": 99.09}, "sites": [["Ca", "2e", 0.0077, 0.25, 0.5765], ["Ca", "2e", 0.5347, 0.25, 0.0559], ["Cu", "2a", 0, 0, 0], ["Ta", "2d", 0.5, 0, 0.5], ["O", "2e", 0.0997, 0.25, 0.979], ["O", "2e", 0.3965, 0.25, 0.4683], ["O", "4f", 0.2288, 0.5477, 0.6681], ["O", "4f", 0.2937, 0.5482, 0.1897]], "relaxed_in": "r²SCAN", "starting_structure": "a calculated one from the Alexandria database"}, "ground_state": {"method": "r²SCAN", "program": "our DFT code", "energy_above_hull_meV_per_atom": 97, "magnetic_order": "none"}, "notes_on_the_results": {"notes": ["The remaining notes are on the crystal's structure and ground state.", "The ground state's bands, in r²SCAN, touch or overlap only slightly, and that functional can close a real gap."]}, "run_times": {"this_property": ["Our DFT code, r²SCAN single point with Bader charges (20 atoms, 392 k-points): 16 s on 16 vCPUs (AMD EPYC)."]}}